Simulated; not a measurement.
{"formula": "C14H14Cl2N2O4Zn", "space_group": "C2/c", "property": "electric field gradients and quadrupole couplings", "method": {"name": "r²SCAN+rVV10", "program": "dft", "known_error": "In our tests on 74 crystals, 83 quadrupole couplings of various elements lay typically 10% from the measured ones, and within 25% four times in five, though small ones can be far off."}, "notes": ["The gradients are for atoms at rest. Vzz is the tensor's principal value of largest size. A coupling is the size of eQVzz/h, for the isotope's tabulated quadrupole moment Q (Stone, IAEA, INDC(NDS)-0833, 2021). A site's number counts its element's sites in the structure's order.", "Our tests had no ²H, and no ¹⁴N in a molecule. Where water or a CH₃, NH₃ or NH₄ group turns, a measured coupling is an average, and can be far smaller.", "The remaining notes are on the crystal's structure and ground state.", "In a crystal of molecules, the gap in r²SCAN+rVV10 was typically 35 to 45% narrower than by G₀W₀ in our tests."], "values": {"sites": {"N": {"Vzz_1e21_V_per_m2": -5.04, "asymmetry": 0.51, "isotope": "14N", "quadrupole_coupling_size_MHz": 2.49, "highest_NQR_line_MHz": 2.19}, "H1": {"Vzz_1e21_V_per_m2": 3.17, "asymmetry": 0.09, "isotope": "2H", "quadrupole_coupling_size_MHz": 0.219, "highest_NQR_line_MHz": 0.169}, "H2": {"Vzz_1e21_V_per_m2": 3.23, "asymmetry": 0.11, "isotope": "2H", "quadrupole_coupling_size_MHz": 0.223, "highest_NQR_line_MHz": 0.173}, "H3": {"Vzz_1e21_V_per_m2": 2.85, "asymmetry": 0.08, "isotope": "2H", "quadrupole_coupling_size_MHz": 0.197, "highest_NQR_line_MHz": 0.152}, "H4": {"Vzz_1e21_V_per_m2": 2.88, "asymmetry": 0.08, "isotope": "2H", "quadrupole_coupling_size_MHz": 0.199, "highest_NQR_line_MHz": 0.154}, "H5": {"Vzz_1e21_V_per_m2": 2.83, "asymmetry": 0.03, "isotope": "2H", "quadrupole_coupling_size_MHz": 0.196, "highest_NQR_line_MHz": 0.148}, "H6": {"Vzz_1e21_V_per_m2": 2.84, "asymmetry": 0.05, "isotope": "2H", "quadrupole_coupling_size_MHz": 0.196, "highest_NQR_line_MHz": 0.149}, "H7": {"Vzz_1e21_V_per_m2": 2.09, "asymmetry": 0.17, "isotope": "2H", "quadrupole_coupling_size_MHz": 0.145, "highest_NQR_line_MHz": 0.115}, "Zn": {"Vzz_1e21_V_per_m2": -1.92, "asymmetry": 0.37, "isotope": "67Zn", "quadrupole_coupling_size_MHz": 5.67, "highest_NQR_line_MHz": 1.66}, "C1": {"Vzz_1e21_V_per_m2": -3.25, "asymmetry": 0.24}, "C2": {"Vzz_1e21_V_per_m2": 2.42, "asymmetry": 0.25}, "C3": {"Vzz_1e21_V_per_m2": 2.3, "asymmetry": 0.27}, "C4": {"Vzz_1e21_V_per_m2": 3.48, "asymmetry": 0.04}, "C5": {"Vzz_1e21_V_per_m2": 3.5, "asymmetry": 0.1}, "C6": {"Vzz_1e21_V_per_m2": 1.93, "asymmetry": 0.69}, "C7": {"Vzz_1e21_V_per_m2": 3.71, "asymmetry": 0.78}, "O1": {"Vzz_1e21_V_per_m2": -12.8, "asymmetry": 0.44, "isotope": "17O", "quadrupole_coupling_size_MHz": 7.92, "highest_NQR_line_MHz": 2.29}, "O2": {"Vzz_1e21_V_per_m2": 12.2, "asymmetry": 0.1, "isotope": "17O", "quadrupole_coupling_size_MHz": 7.57, "highest_NQR_line_MHz": 2.27}, "Cl": {"Vzz_1e21_V_per_m2": 10.1, "asymmetry": 0.36, "Vzz_axis": "towards a neighbouring Zn", "isotope": "35Cl", "quadrupole_coupling_size_MHz": 20.0, "highest_NQR_line_MHz": 10.2}}}, "structure": {"cell": {"a": 30.476, "b": 4.667, "c": 11.316, "beta": 97.67}, "sites": [["N", "8f", 0.0492, 0.1904, 0.3452], ["H", "8f", 0.0376, 0.2618, 0.4209], ["H", "8f", 0.0546, 0.3652, 0.2947], ["H", "8f", 0.0633, 0.1831, 0.0213], ["H", "8f", 0.1204, 0.1878, 0.2306], ["H", "8f", 0.1301, 0.4921, 0.0688], ["H", "8f", 0.1867, 0.1201, 0.7781], ["H", "8f", 0.2426, 0.1239, 0.5823], ["Zn", "4e", 0, 0.9567, 0.25], ["C", "8f", 0.0884, 0.0227, 0.3745], ["C", "8f", 0.0906, 0.1687, 0.9695], ["C", "8f", 0.1228, 0.04, 0.3051], ["C", "8f", 0.1278, 0.3391, 0.9962], ["C", "8f", 0.1599, 0.1317, 0.8318], ["C", "8f", 0.1626, 0.3207, 0.9282], ["C", "8f", 0.2014, 0.4931, 0.4604], ["O", "8f", 0.2036, 0.3291, 0.5466], ["O", "8f", 0.2324, 0.5156, 0.3907], ["Cl", "8f", 0.0323, 0.3286, 0.6269]], "relaxed_in": "r²SCAN+rVV10", "starting_structure": "a measured one from the Crystallography Open Database"}, "ground_state": {"method": "r²SCAN+rVV10", "program": "dft", "energy_above_hull_meV_per_atom": 160, "magnetic_order": "none"}, "notes_on_the_results": {"notes": ["By Löwdin's projections, Cl's p orbital along the axis of Vzz holds 1.81 electrons, and the two across it 1.94 each on average. These counts move charge from anions to cations, so they compare only between sites with like neighbours, and to about 0.03 electron. In our tests an imbalance of under 0.2 electron followed the gradient poorly."]}, "run_times": {"this_property": ["r²SCAN+rVV10 single point with electric field gradients (74 atoms, 60 k-points): 29 s on 16 vCPUs (Intel Xeon).", "r²SCAN+rVV10 single point (74 atoms, 60 k-points): 62 s on 16 vCPUs (Intel Xeon).", "Together these used 24 vCPU-minutes."]}}